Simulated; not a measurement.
{"formula": "BeSb2", "space_group": "C2/c", "property": "Mössbauer parameters", "of": {"nucleus": "121Sb"}, "method": {"name": "r²SCAN+rVV10", "program": "dft", "known_error": "In our tests its isomer shifts missed 16 measured ones by 0.5 mm/s on average, and its quadrupole couplings missed 83 measured ones of various elements, three of them Sb's, by 10% in the median."}, "notes": ["The parameters are for atoms at rest. Velocities are for the γ ray of 37.13 keV. The coupling is eQVzz, for the ground level's tabulated quadrupole moment Q of −543 mb (Stone, IAEA, INDC(NDS)-0833, 2021). A site's number counts its element's sites in the structure's order.", "The isomer shift is against InSb, from the density at the nucleus by a straight line that is fitted to the measured shifts of 16 sites. In our tests that line put InSb itself at +0.47 mm/s, and not at zero. How well it ranks similar crystals hasn't been tested.", "Spin–orbit coupling is left out, which can move the gradients at and beside Sb. In our tests it moved some heavy elements' by next to nothing, and Bi's in Bi₂Se₃ by over half.", "The remaining notes are on the crystal's structure and ground state.", "The ground state's two gaps alone don't show whether spin–orbit coupling has inverted the bands.", "With spin–orbit coupling a gap in r²SCAN+rVV10 is usually too narrow, unless the bands are inverted, so it needn't be nearer the real one than the gap without."], "caution": "The crystal's structure or ground state is in some doubt; see the notes after the results.", "values": {"sites": {"Sb1": {"isomer_shift_mm_per_s": 0.12, "quadrupole_coupling_mm_per_s": 15.23, "Vzz_1e21_V_per_m2": -34.7, "asymmetry": 0.46, "Vzz_axis": "at 31° to its shortest bond (to Be)"}, "Sb2": {"isomer_shift_mm_per_s": 0.04, "quadrupole_coupling_mm_per_s": 15.84, "Vzz_1e21_V_per_m2": -36.1, "asymmetry": 0.45, "Vzz_axis": "at 31° to its shortest bond (to Be)"}, "Sb3": {"isomer_shift_mm_per_s": 0.12, "quadrupole_coupling_mm_per_s": 16.36, "Vzz_1e21_V_per_m2": -37.3, "asymmetry": 0.48, "Vzz_axis": "at 32° to its shortest bond (to Be)"}, "Sb4": {"isomer_shift_mm_per_s": 0.3, "quadrupole_coupling_mm_per_s": 17.28, "Vzz_1e21_V_per_m2": -39.4, "asymmetry": 0.51, "Vzz_axis": "at 32° to its shortest bond (to Be)"}, "Sb5": {"isomer_shift_mm_per_s": 0.08, "quadrupole_coupling_mm_per_s": 15.51, "Vzz_1e21_V_per_m2": -35.4, "asymmetry": 0.46, "Vzz_axis": "at 30° to its shortest bond (to Be)"}}, "mean_isomer_shift_mm_per_s": 0.15}, "structure": {"cell": {"a": 11.875, "b": 11.871, "c": 9.287, "beta": 108.6}, "sites": [["Be", "8f", 0.082, 0.1866, 0.0787], ["Be", "8f", 0.1683, 0.4377, 0.4183], ["Sb", "4e", 0, 0.0816, 0.25], ["Sb", "4e", 0, 0.5428, 0.25], ["Sb", "8f", 0.0786, 0.3123, 0.5604], ["Sb", "8f", 0.1726, 0.0617, 0.9423], ["Sb", "8f", 0.2299, 0.3127, 0.2469]], "relaxed_in": "r²SCAN+rVV10", "starting_structure": "a guess, made by putting other elements into another crystal's structure, and relaxing or resizing it with learned potentials"}, "ground_state": {"method": "r²SCAN+rVV10", "program": "dft", "energy_above_hull_meV_per_atom": 7, "magnetic_order": "none"}, "notes_on_the_results": {"notes": ["By Löwdin's projections, Sb2's valence shell holds 1.45 s and 3.21 p electrons, of which the p orbital along the axis of Vzz holds 1.23 electrons, and the two across it 0.99 each on average; Sb3's valence shell holds 1.45 s and 3.22 p electrons, of which the p orbital along the axis of Vzz holds 1.24 electrons, and the two across it 0.99 each on average; Sb4's valence shell holds 1.42 s and 3.22 p electrons, of which the p orbital along the axis of Vzz holds 1.25 electrons, and the two across it 0.98 each on average. These counts move charge from anions to cations, so they compare only between sites with like neighbours, and to about 0.03 electron. In our tests such counts followed large changes of a gradient, but not always those of about 10%. In a few test crystals an s electron was worth about −19 mm/s of shift, and a p electron +1.", "The remaining notes are on the crystal's structure and ground state.", "In r²SCAN+rVV10, a gap as narrow as this crystal's is often half the real one, or less."]}, "run_times": {"this_property": ["r²SCAN+rVV10 single point with electric field gradients (24 atoms, 75 k-points): 17 s on 16 vCPUs (AMD EPYC).", "r²SCAN+rVV10 single point (24 atoms, 75 k-points): 24 s on 16 vCPUs (AMD EPYC).", "Together these used 11 vCPU-minutes."]}}